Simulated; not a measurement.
{"material": "amorphous SiO₂/largely crystalline HfO₂ with an oxide layer of 50% Ga and 50% In", "family": "dipole layers between amorphous silica and largely crystalline hafnia", "design": {"dopant": "Ga", "codopant": "In", "share": 50}, "added_cations_1e14_per_cm2": {"Ga": 3.63, "In": 3.63}, "method": "Learned potentials made this structure. NEP89 quenched the two films, and PET-MAD relaxed them, and then, with every mass set to 25 u, melted the middle of the stack at 5000 K, held it at 3200 K for 4.5 ps, cooled it to 1400 K in 9 ps and then to 100 K, and relaxed it. r²SCAN at 500 eV (PAW, Γ point, dipole correction) then relaxed it for up to 12 steps, towards 0.12 eV/Å. Atoms tagged 0 stayed where the potentials put them, and those tagged 2 moved as one body. The undoped stacks' and crystalline oxides' values were calculated beforehand in the DFT code, with the same PAW files. A threshold shift is the vacuum step of a blank, which is the same stack with a layer of HfO₂, less this stack's.", "check_against_measurements": "This method missed its check: for six elements, differences between mean shifts were 0.32 V off, where 0.25 was allowed and predicting no change gives 0.44. That supports a large change's direction, and not its size. The other quantities are unchecked. No measured shift was compared for Ga. No measured shift was compared for In.", "limits": "There is no silicon channel, gate metal or fixed charge, and the layer was put at the interface by hand. The potentials have no explicit long-range electrostatics. PET-MAD's energies favour large dipoles more than r²SCAN's do, so it probably exaggerates differences between layers. The slab's free faces can set its gap. The melt's height is fixed by an assumed volume for each oxide, which the added thickness mostly repeats.", "note": "This is one small glass. Its step scatters from glass to glass by 0.6 to 1.2 V, depending on the layer, so only the mean of many is a prediction. A state's shares are as the DFT code divides it among the atoms, and another division would give other shares.", "zero_of_the_shifts": "The blank only adds HfO₂ to HfO₂, which should shift nothing, yet its vacuum step lies 0.26 ± 0.05 V from that of the stack with no layer, for an unknown cause. So the zero of these shifts is unsure by about that much, and those from the blank were mostly more negative than the measured ones. This layer's mean shift is negative from the blank and positive from the stack with no layer, so the calculation doesn't show which way it moves a threshold.", "threshold_shift_of_all_cells_V": {"mean": -0.091, "standard_error": 0.069, "cells": 128, "mean_from_the_stack_with_no_layer": 0.173}, "r2SCAN": {"vacuum_step_hafnia_less_silica_eV": -1.952, "slab_gap_eV": 2.789, "highest_filled_state_shares": {"Si": 0.01, "O": 0.95, "Hf": 0.02, "Ga": 0.01, "In": 0.0}, "lowest_empty_state_shares": {"Si": 0.02, "O": 0.51, "Hf": 0.01, "Ga": 0.04, "In": 0.42}, "threshold_shift_V": 0.352, "largest_force_left_eV_per_angstrom": 0.562, "dopants": {"Ga": {"effective_coordination_number": 3.92, "oxygen_bond_angstrom": 1.86, "share_of_its_oxygens_on_Si": 0.54, "share_of_its_oxygens_on_Hf": 0.38}, "In": {"effective_coordination_number": 4.45, "oxygen_bond_angstrom": 2.133, "share_of_its_oxygens_on_Si": 0.31, "share_of_its_oxygens_on_Hf": 0.56}}, "Si_O_Si_bridges": 42, "oxygens_on_one_Si": 12, "O_O_bonds": 0}, "structure_from_the_learned_potentials": {"cell_angstrom": [10.5, 10.5, 29.0], "elements": "Si Si Si Si O Si O O O O O O O O Si O Si O O O O Si Si O Si O Si Si O Si O Si O O Si O O Si Si O Si O O O Si O Si O O O O O O O O Si O O O Si O O O O O O Si O O O Si O O O O Hf Hf Hf O O Hf O Hf O Hf O O Hf O O Hf Hf O O Hf Hf O O Hf Hf O O O O Hf O O Hf O Hf O O Hf O O O O O O O Hf O O O O Hf Hf O O O O O Hf Hf O O O O O O O O Hf Hf Ga In O O Ga Ga O In O O O In O O O In O O Ga O", "tags": "10110101010010101001100110010000001010010001110011011111001011010101111012222222211112211112212111111122111221212121221211121121221112221212222211111111111111111111", "positions_angstrom": [[5.679, 1.305, 11.062], [0.029, 0.477, 6.44], [3.477, 10.157, 11.945], [1.434, 1.016, 10.122], [0.359, 4.674, 5.801], [8.573, 2.423, 11.503], [9.82, 3.483, 7.823], [9.514, 1.076, 11.733], [0.684, 6.24, 8.011], [7.098, 1.712, 11.672], [0.181, 1.954, 5.789], [3.672, 9.9, 8.092], [10.367, 7.128, 10.572], [10.15, 7.222, 5.812], [4.457, 3.912, 9.729], [7.643, 7.976, 5.89], [10.348, 6.02, 9.396], [6.54, 6.491, 7.688], [8.519, 3.264, 5.52], [5.586, 0.217, 9.807], [5.625, 8.314, 17.308], [5.299, 6.483, 8.7], [2.772, 0.63, 7.491], [2.17, 1.02, 14.466], [8.98, 10.031, 11.782], [7.267, 3.893, 7.742], [9.726, 9.904, 8.961], [1.528, 3.866, 10.916], [4.418, 3.445, 8.192], [9.18, 8.419, 6.317], [9.658, 9.838, 5.641], [4.358, 3.107, 6.621], [4.987, 6.878, 5.609], [2.139, 1.494, 8.719], [8.383, 9.782, 14.472], [1.559, 10.446, 6.649], [7.794, 9.925, 12.934], [0.732, 6.16, 6.381], [6.57, 6.749, 6.1], [5.329, 8.041, 9.179], [3.713, 6.039, 6.272], [9.44, 8.628, 7.936], [3.912, 6.239, 7.876], [5.062, 2.706, 10.584], [4.611, 9.462, 9.387], [0.5, 4.767, 10.109], [8.556, 4.02, 8.697], [9.779, 0.637, 7.885], [4.776, 0.58, 12.238], [8.157, 6.927, 12.051], [2.232, 6.563, 5.879], [0.855, 2.418, 10.608], [5.321, 5.313, 9.817], [10.03, 8.869, 12.287], [8.458, 3.067, 9.999], [9.731, 7.243, 12.104], [7.074, 5.351, 5.449], [8.817, 5.601, 9.02], [4.466, 3.373, 16.433], [9.993, 3.36, 6.212], [8.993, 3.552, 12.561], [2.306, 0.597, 11.428], [3.708, 4.437, 5.924], [0.629, 10.146, 9.755], [3.584, 1.677, 6.532], [9.716, 0.178, 14.478], [7.146, 3.866, 6.118], [2.984, 4.155, 10.289], [3.759, 9.096, 10.75], [8.626, 9.779, 10.171], [4.972, 8.336, 15.808], [5.812, 2.971, 5.888], [2.995, 0.866, 17.847], [0.699, 6.852, 23.498], [7.702, 6.852, 23.491], [4.202, 0.233, 22.02], [5.951, 2.898, 23.121], [7.702, 0.235, 22.022], [5.951, 4.368, 21.728], [9.454, 6.897, 21.535], [9.451, 2.897, 23.127], [4.192, 0.458, 19.954], [4.19, 9.782, 18.211], [7.656, 0.608, 19.93], [0.606, 9.902, 17.951], [5.953, 6.896, 21.535], [9.452, 4.369, 21.737], [4.129, 4.482, 18.023], [5.92, 0.415, 17.964], [2.722, 6.035, 17.897], [7.678, 9.867, 17.763], [7.702, 5.483, 22.018], [7.698, 4.045, 23.548], [0.764, 5.741, 19.799], [0.702, 5.485, 22.023], [9.711, 7.01, 15.903], [4.218, 5.738, 19.911], [2.398, 8.652, 17.867], [0.6, 4.605, 18.1], [2.358, 1.974, 19.436], [3.135, 9.117, 13.212], [5.438, 5.828, 12.994], [2.448, 1.649, 21.538], [2.45, 9.621, 21.737], [9.247, 2.07, 19.334], [0.901, 0.453, 19.706], [7.378, 3.032, 18.981], [0.7, 0.235, 22.023], [5.953, 1.646, 21.538], [5.934, 6.933, 19.396], [2.448, 6.9, 21.54], [0.578, 3.024, 19.622], [4.202, 5.484, 22.019], [3.836, 7.136, 15.495], [4.203, 6.85, 23.493], [9.526, 8.556, 17.395], [9.45, 9.62, 21.732], [4.202, 4.043, 23.546], [4.275, 3.012, 19.399], [5.952, 9.618, 21.731], [5.924, 1.741, 19.499], [7.557, 8.327, 19.165], [7.7, 5.87, 19.914], [0.701, 1.603, 23.498], [9.417, 6.051, 17.855], [9.318, 7.275, 19.435], [2.451, 2.897, 23.124], [2.226, 3.423, 17.786], [7.7, 9.294, 23.548], [0.698, 9.295, 23.549], [0.576, 8.283, 19.545], [8.124, 5.749, 15.616], [2.42, 7.263, 19.508], [2.45, 8.148, 23.125], [4.202, 9.292, 23.547], [0.702, 4.045, 23.551], [5.87, 8.196, 14.492], [7.702, 1.603, 23.497], [4.278, 8.262, 19.588], [4.201, 1.601, 23.492], [2.452, 4.37, 21.734], [9.451, 1.648, 21.541], [5.952, 8.146, 23.121], [9.45, 8.147, 23.121], [2.365, 9.746, 14.878], [7.784, 4.664, 17.539], [0.292, 3.302, 14.921], [0.877, 0.858, 16.634], [2.221, 7.129, 16.398], [10.481, 4.307, 13.385], [4.012, 9.686, 15.919], [2.896, 2.113, 16.101], [0.858, 5.857, 16.249], [10.318, 6.266, 13.359], [5.912, 5.516, 17.879], [4.236, 7.316, 13.247], [9.274, 0.533, 18.055], [9.496, 3.448, 17.731], [1.213, 8.466, 15.527], [7.219, 6.553, 13.803], [8.698, 8.181, 14.65], [1.559, 4.165, 12.481], [0.259, 1.514, 14.991], [7.509, 10.13, 15.807]]}, "structure_after_r2SCAN": {"cell_angstrom": [10.5, 10.5, 29.0], "elements": "Si Si Si Si O Si O O O O O O O O Si O Si O O O O Si Si O Si O Si Si O Si O Si O O Si O O Si Si O Si O O O Si O Si O O O O O O O O Si O O O Si O O O O O O Si O O O Si O O O O Hf Hf Hf O O Hf O Hf O Hf O O Hf O O Hf Hf O O Hf Hf O O Hf Hf O O O O Hf O O Hf O Hf O O Hf O O O O O O O Hf O O O O Hf Hf O O O O O Hf Hf O O O O O O O O Hf Hf Ga In O O Ga Ga O In O O O In O O O In O O Ga O", "tags": "10110101010010101001100110010000001010010001110011011111001011010101111012222222211112211112212111111122111221212121221211121121221112221212222211111111111111111111", "positions_angstrom": [[5.554, 1.35, 11.126], [0.029, 0.477, 6.44], [3.32, 10.272, 11.919], [1.35, 1.126, 10.08], [0.359, 4.674, 5.801], [8.44, 2.496, 11.513], [9.82, 3.483, 7.823], [9.327, 1.113, 11.64], [0.684, 6.24, 8.011], [6.93, 1.905, 11.739], [0.181, 1.954, 5.789], [3.672, 9.9, 8.092], [10.228, 7.344, 10.422], [10.15, 7.222, 5.812], [4.388, 3.937, 9.717], [7.643, 7.976, 5.89], [10.309, 6.113, 9.372], [6.54, 6.491, 7.688], [8.519, 3.264, 5.52], [5.524, 0.237, 9.886], [5.031, 8.594, 16.984], [5.299, 6.483, 8.7], [2.772, 0.63, 7.491], [1.592, 1.14, 14.073], [8.728, 10.092, 11.63], [7.267, 3.893, 7.742], [9.726, 9.904, 8.961], [1.474, 3.948, 10.911], [4.418, 3.445, 8.192], [9.18, 8.419, 6.317], [9.658, 9.838, 5.641], [4.358, 3.107, 6.621], [4.987, 6.878, 5.609], [2.139, 1.494, 8.719], [7.709, 9.974, 14.145], [1.559, 10.446, 6.649], [7.349, 9.95, 12.525], [0.732, 6.16, 6.381], [6.57, 6.749, 6.1], [5.281, 8.038, 9.226], [3.713, 6.039, 6.272], [9.44, 8.628, 7.936], [3.912, 6.239, 7.876], [4.864, 2.705, 10.616], [4.578, 9.473, 9.415], [0.442, 4.985, 10.292], [8.556, 4.02, 8.697], [9.779, 0.637, 7.885], [4.652, 0.615, 12.298], [7.965, 6.968, 11.811], [2.232, 6.563, 5.879], [0.739, 2.542, 10.511], [5.314, 5.292, 9.797], [9.752, 8.97, 12.235], [8.396, 3.123, 10.018], [9.518, 7.354, 11.925], [7.074, 5.351, 5.449], [8.817, 5.601, 9.02], [3.638, 4.046, 15.897], [9.993, 3.36, 6.212], [8.939, 3.553, 12.613], [2.299, 0.816, 11.333], [3.708, 4.437, 5.924], [0.57, 10.212, 9.821], [3.584, 1.677, 6.532], [8.902, 0.536, 14.202], [7.146, 3.866, 6.118], [2.893, 4.238, 10.216], [3.671, 9.154, 10.77], [8.503, 9.833, 10.027], [4.391, 8.5, 15.479], [5.812, 2.971, 5.888], [2.484, 1.485, 17.311], [-0.019, 7.329, 23.1], [6.985, 7.328, 23.093], [3.484, 0.71, 21.623], [5.234, 3.374, 22.723], [6.984, 0.712, 21.624], [5.234, 4.845, 21.331], [8.736, 7.373, 21.138], [8.733, 3.374, 22.73], [3.424, 0.942, 19.527], [3.476, 10.249, 17.764], [6.964, 1.041, 19.556], [-0.174, 10.195, 17.722], [5.235, 7.372, 21.138], [8.734, 4.845, 21.339], [3.433, 4.952, 17.62], [5.269, 0.808, 17.57], [2.049, 6.565, 17.476], [6.952, 10.199, 17.373], [6.984, 5.96, 21.62], [6.98, 4.522, 23.151], [0.037, 6.176, 19.432], [-0.016, 5.962, 21.626], [9.121, 7.279, 15.64], [3.486, 6.23, 19.497], [1.678, 9.301, 17.69], [-0.134, 4.914, 17.835], [1.741, 2.396, 18.992], [2.694, 9.255, 13.055], [5.031, 6.035, 12.538], [1.73, 2.125, 21.141], [1.733, 10.098, 21.339], [8.57, 2.406, 18.933], [0.151, 0.938, 19.318], [6.692, 3.418, 18.575], [-0.018, 0.712, 21.626], [5.236, 2.122, 21.14], [5.243, 7.376, 18.985], [1.73, 7.376, 21.142], [-0.127, 3.423, 19.27], [3.484, 5.96, 21.622], [3.316, 7.244, 15.106], [3.486, 7.327, 23.096], [8.825, 8.831, 17.057], [8.733, 10.096, 21.334], [3.485, 4.519, 23.149], [3.66, 3.481, 18.978], [5.235, 10.094, 21.334], [5.235, 2.158, 19.098], [6.888, 8.748, 18.84], [6.992, 6.285, 19.524], [-0.017, 2.079, 23.101], [8.746, 6.355, 17.505], [8.622, 7.634, 19.063], [1.734, 3.374, 22.726], [1.569, 3.9, 17.516], [6.982, 9.77, 23.151], [-0.019, 9.772, 23.152], [-0.156, 8.682, 19.261], [7.561, 5.986, 15.247], [1.775, 7.775, 19.106], [1.732, 8.624, 22.727], [3.484, 9.769, 23.15], [-0.016, 4.522, 23.153], [5.323, 8.353, 14.177], [6.984, 2.079, 23.1], [3.634, 8.748, 19.193], [3.483, 2.077, 23.095], [1.734, 4.846, 21.337], [8.733, 2.125, 21.144], [5.234, 8.622, 22.723], [8.733, 8.623, 22.724], [1.748, 9.927, 14.673], [7.085, 4.989, 17.142], [0.196, 3.346, 14.793], [0.3, 0.799, 16.199], [1.601, 7.028, 15.728], [10.381, 4.495, 13.283], [3.4, 9.825, 15.61], [2.153, 2.698, 15.533], [0.158, 5.895, 15.827], [10.154, 6.39, 13.132], [5.247, 5.906, 17.504], [3.771, 7.459, 12.871], [8.534, 0.889, 17.622], [8.806, 3.746, 17.327], [0.649, 8.508, 15.181], [6.751, 6.758, 13.42], [8.125, 8.399, 14.35], [1.516, 4.19, 12.501], [-0.225, 1.573, 14.603], [6.742, 10.316, 15.398]]}, "run_times": ["melt and quench of 2 cells with the learned potential PET-MAD, 64 runs (164 atoms): 2,065 to 4,685 s each on 4 vCPUs (AMD EPYC, Intel Xeon).", "r²SCAN relaxation, 128 runs (164 atoms): 97 to 764 s each on 16 vCPUs (AMD EPYC, Intel Xeon).", "HSE06 single point, 4 runs (164 atoms): 404 to 773 s each on 16 vCPUs (AMD EPYC, Intel Xeon)."]}